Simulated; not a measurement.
{"formula": "SrSn5Se6", "space_group": "C2/m", "property": "refractive index and optical absorption", "method": {"name": "r²SCAN with spin–orbit coupling, by independent particles, with the shift that would give HSE06's gap without the coupling, and without excitons, local fields or phonons", "program": "dft", "known_error": "In our tests it missed 15 measured gaps of compounds of Tl, Pb or Bi by 0.4 eV on average, mostly too low, and eight refractive indices were 4% too high."}, "notes": ["Each transition is smeared by 0.1 eV, which limits how well an onset is placed."], "caution": "Some of these results are doubtful; see the notes after them.", "values": {"refractive_index_at_long_wavelengths": 4.79, "electronic_permittivity": 22.9, "refractive_index_at_589_nm": 4.71, "refractive_index_at_589_nm_by_polarisation": {"at 14° from c": 4.45, "along b": 4.66, "at 33° from a": 4.99}, "birefringence_at_long_wavelengths": 0.337, "birefringence_at_589_nm": 0.54, "abbe_number": null, "onset_of_direct_absorption_at_1_per_μm_eV": 0.65, "onset_above_band_gap_eV": 0.33, "onset_of_direct_absorption_at_10_per_μm_eV": 1.14, "direct_absorption_at_589_nm_per_μm": 58, "efficiency_of_an_ideal_solar_cell_0.5_μm_thick_by_direct_absorption_percent": 5.5}, "structure": {"cell": {"a": 7.409, "b": 12.823, "c": 7.404, "beta": 109.45}, "sites": [["Sr", "2a", 0, 0, 0], ["Sn", "2d", 0, 0.5, 0.5], ["Sn", "4g", 0, 0.3336, 0], ["Sn", "4h", 0, 0.1654, 0.5], ["Se", "4i", 0.2559, 0, 0.7498], ["Se", "8j", 0.2463, 0.3305, 0.7471]], "relaxed_in": "r²SCAN+rVV10", "starting_structure": "a calculated one from the Alexandria database"}, "ground_state": {"method": "r²SCAN+rVV10", "program": "dft", "energy_above_hull_meV_per_atom": 57, "magnetic_order": "none"}, "notes_on_the_results": {"notes": ["Every transition is moved up by 0.14 eV, which without the coupling would make the least direct gap 0.38 eV, as in HSE06. The coupling narrows r²SCAN's least direct gap by 0.05 eV, to 0.19 eV, which the shift makes 0.32 eV. It narrows r²SCAN's band gap by 0.05 eV, and the same change turns the 0.38 eV in HSE06 into 0.32 eV.", "Direct absorption that is under 1 per μm, but can still matter in a thick piece, begins at the least direct gap of 0.32 eV.", "Some polarisation reaches 1 per μm at 0.32 eV, but from 0.43 to 0.58 eV none does, and only at 0.70 eV do they all. The first polarisation lies nearly perpendicular to the bc plane and the last along b, 90° apart. In between, the strongest absorption falls back to 0.43 per μm, at 0.48 eV.", "Up to 7 eV, the mean ε₂, smoothed, has a peak of 26 at 2.3 eV.", "Light of 589 nm lies above the direct gap, so the index there is the real part of a complex one, which we haven't tested and which can change fast with the wavelength. The mean index doesn't rise from 656 nm to 486, where it is 5.23 and 3.92, so it has no Abbe number.", "Sunlight (AM1.5G) offers 68.6 mA/cm² above the band gap of 0.32 eV, of which a film 500 nm thick on a mirror, with no reflection at its front, absorbs 63.5. With only the radiative loss of a perfect absorber with that gap, a film's efficiency would be 5.5%.", "Without the coupling, by the same functional and shift, absorption would reach 1 per μm at 0.70 eV, which is 0.32 eV above its band gap of 0.38 eV; at 589 nm the absorption would be 59 per μm and the index 4.79; a film's efficiency would be 7.6%.", "A weaker band lies below the main absorption, and the onset at 1 per μm may be either's.", "The onsets share the error of HSE06's gap. In our tests on 27 semiconductors to which it gave under 1 eV, HSE06 missed the measured gap by 0.2 eV on average.", "The remaining notes are on the crystal's structure and ground state.", "In r²SCAN+rVV10, a gap as narrow as this crystal's is often half the real one, or less."]}, "run_times": {"this_property": ["r²SCAN single point, 2 runs (12 atoms): 13 s (3×3×3 k-mesh) and 27 s (5×5×5 k-mesh) on 4 vCPUs (AMD EPYC).", "r²SCAN single point with band energies (12 atoms, 80 k-points, bands at 129 k-points): 28 s on 16 vCPUs (AMD EPYC).", "r²SCAN single point with band energies, 2 runs (12 atoms, 80 k-points): 21 s (bands at 5 k-points) and 23 s (bands at 10 k-points) on 4 vCPUs (AMD EPYC).", "HSE06 single point with band energies, 3 runs (12 atoms, 60 k-points): from 53 s (bands at 4 k-points) to 57 s (bands at 5 k-points) on 16 vCPUs (AMD EPYC), summing to 2.8 min.", "r²SCAN+SOC single point with band energies (12 atoms, 60 k-points, with a search for the band edges over many further k-points): 33 s on 16 vCPUs (AMD EPYC).", "r²SCAN+SOC ground state and band symmetries (12 atoms, 4×4×4 k-mesh): 2.6 min on 16 vCPUs (AMD EPYC).", "r²SCAN+SOC single point with independent-particle optics (12 atoms, 5×5×5 k-mesh, 10×10×10 k-mesh for the optics, 130 empty bands): 36 min on 32 vCPUs (AMD EPYC).", "r²SCAN single point with independent-particle optics (12 atoms, 5×5×5 k-mesh, 10×10×10 k-mesh for the optics, 65 empty bands): 3.6 min on 16 vCPUs (AMD EPYC).", "r²SCAN single point with independent-particle optics (12 atoms, 5×5×5 k-mesh, 65 empty bands): 22 min on 4 vCPUs (AMD EPYC).", "Together these used 23 vCPU-hours."]}}